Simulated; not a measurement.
{"formula": "CaMg3Zn8", "space_group": "P3m1", "property": "orbital make-up of the electronic states", "method": {"name": "r²SCAN, with Löwdin's projections of the states", "program": "our DFT code", "known_error": "In our tests on 61 crystals, our DFT code and VASP agreed within 0.05 eV on a centre and 1 point on a share nine times in ten, but another choice of orbitals often changes a share by 10 to 60% of itself, and typically moves a centre by 0.1 eV, or by 0.3 for an early metal's d and 0.7 for a metal's p."}, "notes": ["Our DFT code projects the states on free atoms' orbitals, made orthogonal by Löwdin's method, and our own script averages over energy, so counts and shares are approximate.", "A shell's centre is the mean energy of the middle 80% of its filled states, over all its element's atoms, and its marks are the means around their 10% and 90% points. Its count includes its share of the bonds, so a formally empty shell has one too.", "In our tests against measurement (in arXiv:1505.05245 and arXiv:2007.11150), r²SCAN put the d states of Zn and Cd 1.6 to 3.2 eV too high.", "Energies are from the Fermi level, and states are counted down to −17 eV. A shell may have gaps between its marks, so its centre is a mean and needn't be a level. Weight in a distant band can pull a mark far out, and the centre too.", "Densities of states are of both spins, and are converged to about 5%, except beside narrow peaks and in dips. Those at the Fermi level are averaged over about 0.1 eV, so beside a steep edge they take in its tail.", "The empty d shell of Ca is projected on for the shares, and not for the counts.", "The d shell of Ca is wide enough to take in part of the neighbours' states, so its weight at the Fermi level can be too high."], "caution": "Some of these results are doubtful; see the notes after them.", "values": {"filled_shells": {"Zn 3d": {"electrons_per_atom": 10.0, "centre_eV": -7.76, "lower_mark_eV": -8.3, "upper_mark_eV": -7.3}}, "states_at_the_fermi_level_per_eV_per_atom": 0.28, "mean_states_per_eV_per_atom_in_ranges_from_the_fermi_level": {"−1.5 to 0 eV": 0.31, "−0.3 to 0 eV": 0.26, "0 to 0.3 eV": 0.3, "0 to 1.5 eV": 0.29}, "shares_at_the_fermi_level_percent": {"Ca 3d": 17, "Zn 3d": 2, "the rest": 82}, "states_at_the_fermi_level_per_eV_per_atom_of_its_element": {"Ca 3d": 0.56, "Zn 3d": 0.007}}, "structure": {"cell": {"a": 5.22, "c": 8.592}, "sites": [["Ca", "1a", 0, 0, 0], ["Mg", "1a", 0, 0, 0.3785], ["Mg", "1b", "1/3", "2/3", 0.4986], ["Mg", "1b", "1/3", "2/3", 0.8661], ["Zn", "1c", "2/3", "1/3", 0.4419], ["Zn", "1c", "2/3", "1/3", 0.9387], ["Zn", "3d", 0.4976, 0.5024, 0.1952], ["Zn", "3d", 0.836, 0.164, 0.6833]], "relaxed_in": "r²SCAN", "starting_structure": "a calculated one from the Alexandria database"}, "ground_state": {"method": "r²SCAN", "program": "our DFT code", "energy_above_hull_meV_per_atom": 20, "magnetic_order": "none"}, "notes_on_the_results": {"notes": ["Within 1.5 eV of the Fermi level the density of states, per eV and atom and averaged over about 0.1 eV, is highest (0.42) at −1.35 eV. Within 1.5 eV of the Fermi level it is lowest (0.23) at −1.05 eV.", "The rest of the states lies in shells that aren't named, such as most elements' outer s, or in no orbital, as between the atoms. At the Fermi level it is so large that the named shells are a poor description. Most metals' empty p shells aren't projected on, so their neighbours' counts and shares take in part of that weight."]}, "run_times": {"this_property": ["Our DFT code, r²SCAN single point with density of states, 2 runs (12 atoms, 256 k-points, 1,800-point k-mesh for the density of states): 34 to 36 s each on 16 vCPUs (AMD EPYC).", "Of these, the runs added for the analysis of the shells (methods run: r²SCAN) used 9.1 vCPU-minutes.", "Of these, the runs added for the analysis of the Fermi level (methods run: r²SCAN) used 9.6 vCPU-minutes.", "A calculation may also rest on runs that weren't added for it."]}}